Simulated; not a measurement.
{"formula": "Pd4SbTe", "space_group": "Cmc2_1", "property": "relaxed structure and formation energy", "method": {"name": "r²SCAN", "program": "our DFT code", "known_error": "On compounds other than oxides and halides in our tests, it missed measured formation enthalpies by 0.06 eV per atom and volumes by 1.6% on average. Its competing phases and elements may have used any of our builds. Put on one zero, their energies agreed within 0.13 meV per atom in nine of ten, but about one magnetic run in fifty ended in another state."}, "notes": ["A learned potential took the relaxation's first steps, and DFT finished it. No distortion of lower symmetry was looked for, except any that an order of spins or orbitals brings, so the crystal may be unstable against one.", "The values with spin–orbit coupling rest on a further run, with no atom moved. All the others leave it out. In our tests on six compounds, our DFT code and VASP differed by 0.01 eV per atom on average in the coupling's effect on the formation energy.", "The hull is built from a list of measured and predicted phases of these elements, in the same method. Most of those were relaxed by a learned potential and then loosely by DFT, which in a few left the potential's cell as it was.", "In our tests the cohesive energies of 22 transition metals missed by 0.4 eV per atom on average, and a compound carries its elements' errors in proportion.", "The states at the Fermi level are averaged over about 0.1 eV.", "A label such as Pd1 counts that element's sites, in the structure's order.", "The formation energy is relative to fcc Pd (ferromagnetic in r²SCAN, unlike the real metal; the moments lower that metal by about 10 meV per Pd atom), rhombohedral Sb and trigonal Te.", "Our list of phases has no other structure of this formula, so none was compared."], "values": {"formation_energy_eV_per_atom": -0.329, "energy_above_hull_meV_per_atom": 99, "cohesive_energy_eV_per_atom": 3.87, "band_gap_eV": 0.0, "states_at_fermi_level_per_eV_per_atom": 0.35, "unenhanced_sommerfeld_coefficient_mJ_per_K2_per_mol_of_atoms": 0.83, "density_g_per_cm3": 9.48, "volume_Å3_per_atom": 19.7, "magnetic_order": "none", "formation_energy_with_spin_orbit_eV_per_atom": -0.319, "band_gap_with_spin_orbit_eV": 0.0, "states_at_fermi_level_with_spin_orbit_per_eV_per_atom": 0.36, "dimensions_of_bonding": 3, "is_polar": true, "nearest_neighbours_Å": {"Pd–Sb": 2.63, "Pd–Te": 2.66}, "neighbours": {"Pd1": "3 Te (1 at 2.72, 1 at 2.75 and 1 at 2.95 Å), 4 Pd (1 at 2.78, 1 at 2.92 and 2 at 3.13 Å) and 2 Sb at 2.82 Å", "Pd2": "3 Sb (2 at 2.68 and 1 at 2.97 Å), 1 Te at 2.73 Å and 7 Pd at 2.77 to 2.94 Å", "Pd3": "3 Sb (1 at 2.63 and 2 at 2.68 Å) and 8 Pd (7 at 2.77 to 2.97 and 1 at 3.41 Å)", "Pd4": "2 Sb at 2.63 and 3.22 Å, 2 Te at 2.66 Å and 7 Pd at 2.90 to 3.41 Å", "Sb": "10 Pd at 2.63 to 3.22 Å", "Te": "6 Pd at 2.66 to 2.95 Å"}, "lowest_mixture_of_other_formulas": [{"formula": "Pd8Sb3", "space_group": "R-3c", "share_of_atoms": 0.458, "formation_energy_eV_per_atom": -0.45, "structure_is_from": "the Materials Project"}, {"formula": "Pd3Te2", "space_group": "R32", "share_of_atoms": 0.417, "formation_energy_eV_per_atom": -0.398, "structure_is_from": "OQMD"}, {"formula": "Pd2Sb", "space_group": "Cmc2_1", "share_of_atoms": 0.125, "formation_energy_eV_per_atom": -0.446, "structure_is_from": "the Materials Project"}], "energy_above_that_mixture_meV_per_atom": 99}, "structure": {"cell": {"a": 4.309, "b": 19.52, "c": 5.62}, "sites": [["Pd", "4a", 0, 0.0815, 0], ["Pd", "4a", 0, 0.1899, 0.3583], ["Pd", "4a", 0, 0.2165, 0.8429], ["Pd", "4a", 0, 0.3694, 0.135], ["Sb", "4a", 0, 0.3279, 0.5802], ["Te", "4a", 0, 0.0577, 0.5183]], "relaxed_in": "r²SCAN", "before_relaxation": {"source": "a calculated one from the Alexandria database", "space_group": "Cmc2_1", "cell": {"a": 4.362, "b": 19.668, "c": 5.627}, "sites": [["Pd", "4a", 0, 0.0814, 0], ["Pd", "4a", 0, 0.1901, 0.3577], ["Pd", "4a", 0, 0.2171, 0.8445], ["Pd", "4a", 0, 0.3695, 0.1294], ["Sb", "4a", 0, 0.3287, 0.58], ["Te", "4a", 0, 0.0573, 0.5172]]}}, "notes_on_the_results": {"notes": ["Through its 3 Te, Pd1 shares edges with 2 Pd, and corners with 11 Pd (Pd–Te–Pd 62 to 161°). Through its 1 Te, Pd2 shares corners with 5 Pd (Pd–Te–Pd 62 to 159°). Through its 2 Te, Pd4 shares corners with 10 Pd (Pd–Te–Pd 65 to 123°). That count leaves out Sb.", "No lower state came from starting with parallel spins."]}, "run_times": {"relaxation_and_ground_state": ["The learned potential PET-MAD, first guess at the structure, which DFT may not use (12 atoms): 17 s on 4 vCPUs (AMD EPYC).", "Our DFT code, r²SCAN single point, 2 runs (12 atoms): 27 s (40 k-points, spin-polarised) and 28 s (189 k-points, light settings) on 4 vCPUs (Intel Xeon).", "Our DFT code, r²SCAN single point, 3 runs (12 atoms): from 16 s (189 k-points, spin-polarised, light settings) to 31 s (400 k-points) on 16 vCPUs (Intel Xeon), summing to 75 s.", "Our DFT code, r²SCAN relaxation, 2 runs (12 atoms): 24 s (160 k-points, 6 steps) and 44 s (400 k-points, 4 steps) on 16 vCPUs (Intel Xeon).", "Our DFT code, r²SCAN single point with band energies (12 atoms, 216 k-points, bands at 190 k-points): 71 s on 16 vCPUs (Intel Xeon).", "Our DFT code, r²SCAN single point with density of states (12 atoms, 100 k-points, 800-point k-mesh for the density of states): 26 s on 16 vCPUs (Intel Xeon).", "Our DFT code, r²SCAN+SOC single point with density of states (12 atoms, 100 k-points, 800-point k-mesh for the density of states): 2.8 min on 16 vCPUs (Intel Xeon).", "Together these used 1.9 vCPU-hours."]}}